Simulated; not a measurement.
{"step": "O–H → H on another O, sought towards the channel's middle, in a cell of charge +1", "site": "one of the stack's own O atoms", "place": "3.1 Å into the amorphous Al₂O₃ from interface 2, bixbyite In₂O₃(001) over amorphous Al₂O₃", "stack": "amorphous Al₂O₃ on bixbyite In₂O₃(001)", "series": ["a proton's hop in amorphous Al₂O₃, towards the channel's middle, in a stack of amorphous Al₂O₃ on bixbyite In₂O₃(001), by its depth at interface 2, bixbyite In₂O₃(001) over amorphous Al₂O₃"], "model": "The clean cell has 230 atoms and is 10.2 × 10.2 Å in the plane. It repeats 15 Å of bixbyite In₂O₃ and 12 Å of amorphous Al₂O₃, with no vacuum. The periodic stack has 15 Å of bixbyite In₂O₃(001), at its own lattice, and 12 Å of amorphous Al₂O₃, with two abrupt interfaces and no hydrogen. The glass was melted and quenched between the crystal's faces, with springs to keep the crystal whole, on the learned potential NEP89, and then annealed on the learned potential PET-MAD, while a restraint kept the layers from polarising along the normal. This one was chosen from 8 that r²SCAN relaxed, by their energies, gaps, built-in fields and odd coordinations. r²SCAN aged it by keeping whichever of 140 local disturbances lowered it, and relaxed its atoms and its period. It is one model of many possible local structures. The disorder of so small a cell leaves a built-in field of about 0.5 V/nm in the film, in HSE06, which shifts its levels with depth.", "method": "Plane-wave PAW DFT in our DFT code, with waves that fade out about a cutoff of 510 eV and end at 561, the one k-point (¼, ¼, ¼) and 0.01 eV of Gaussian smearing. A model of springs sketched routes for this step, with its possible partners and the sides from which they meet. A learned potential followed those, and proposed 3 routes. The meta-GGA r²SCAN took a single point at each one's top, and relaxed the ends of the lowest 2, with all atoms free in a fixed lattice. It ran a climbing-image nudged elastic band of five inner images on 1 of them. The screened hybrid HSE06 then relaxed that route's ends and band again. The values in the double range-separated hybrid HISS are single points on HSE06's structures. A charge's periodic images are removed by this study's own solution of Komsa and Pasquarello's model for layered dielectrics. A band edge is the bulk's in the same functional, lined up by the potential in its layer. Every functional's start, top and end were solved with a search for lower electronic states. This is one step at one site of one model, and another mechanism can be lower. The energies have no vibrations, tunnelling or temperature.", "known_errors": "Against 10 measured activation energies of H₂'s reaction with dangling bonds and of the H's loss, with zero-point terms, HSE06 was 0.35 eV off on average (16% of their size). That missed our marks, but beat predicting no change between like cases. The others' mean misses were: HISS 0.36 eV (17%), r²SCAN 0.39 eV (18%). At the Si and Ge of a channel, its barriers counted from H₂ in the gas were on average 0.33 eV too low (21%), and its energies to free an H atom 0.48 eV too high (18%). Some of the measured barriers count from H₂ dissolved in the oxide, which could move that first error by 0.1 eV (6%) either way. Those are all in Si, SiGe, SiC or SiO₂, and no other material's, passivant's or step's energy was checked. In 162 cases drawn at random, a wider search from another seed found a top over 0.1 eV lower in r²SCAN for 11, by up to 1.05 eV (65% of its barrier). In 124 cases, VASP's r²SCAN barrier on the same structures differed by 0.01 eV on average (0.9%).", "notes": ["In HSE06 and r²SCAN an atom over 5 Å away moves by over 0.4 Å between the ends, so the energies may include a change in the stack itself.", "In r²SCAN the program warned that an end may lie above its minimum, which would make the barrier from it too low.", "In r²SCAN another route's end, with the products placed otherwise, lies 0.31 eV under this one's, so the barrier from there is that much higher."], "conventions": "The reaction energy is the end's less the start's. Each is this route's own local minimum, with the reactants or the products side by side, and their lowest form can lie well under it. Atoms keep their numbers in the clean stack, but for added ones and the site's own H, which follow those, and z runs across the layers. Each near atom is given in one periodic image, so a bond may cross the cell's edge. An IAO charge is an atom's charge in our DFT code's intrinsic atomic orbitals. This thin cell's gap is wider than the bulk's, so it can hold a carrier on atoms that it would leave in a thick layer.", "bonds_in_HSE06": {"broken": ["Al128–O204", "Al133–O196", "Al139–O167", "Al155–O221", "O186–H231"], "formed": ["O111–H231", "Al133–O230", "Al139–O204", "Al149–O186", "Al150–O196"]}, "barrier_eV": {"HSE06": 0.63, "HISS": 0.73, "r²SCAN": 0.51}, "reverse_barrier_eV": {"HSE06": 0.66, "HISS": 0.71, "r²SCAN": 0.66}, "reaction_energy_eV": {"HSE06": -0.03, "HISS": 0.02, "r²SCAN": -0.16}, "agreement_of_the_functionals": {"spread_of_the_barrier": "0.22 eV, or 35% of HSE06's barrier", "all_give_the_reaction_energy_one_sign": false}, "paths": {"HSE06": {"distance_along_it_angstrom": [0.0, 1.01, 1.54, 2.14, 2.87, 4.04, 4.59], "uncorrected_energy_eV": [0.0, 0.01, 0.04, 0.09, 0.65, 0.02, -0.03], "lengths_angstrom": {"O111–H231": [2.51, 2.46, 2.41, 2.12, 1.27, 0.98, 0.98], "Al128–O204": [1.94, 2.04, 2.46, 2.78, 2.82, 2.8, 2.76], "Al133–O196": [2.09, 2.87, 2.96, 3.02, 3.02, 3.0, 2.98], "Al133–O230": [2.91, 2.1, 2.05, 2.04, 2.05, 2.08, 2.09], "Al139–O167": [2.09, 2.09, 2.12, 2.1, 2.06, 2.28, 2.58], "Al139–O204": [2.56, 2.37, 2.11, 2.01, 2.01, 1.99, 1.97], "Al149–O186": [2.89, 2.84, 2.84, 2.7, 2.53, 2.1, 2.03], "Al150–O196": [2.41, 2.16, 2.1, 2.08, 2.07, 2.06, 2.05], "Al155–O221": [2.1, 2.14, 2.34, 2.51, 2.64, 2.78, 2.76], "O186–H231": [0.97, 0.97, 0.97, 0.98, 1.25, 2.26, 2.49]}}, "r²SCAN": {"distance_along_it_angstrom": [0.0, 0.82, 1.37, 1.96, 2.75, 3.47, 4.3], "uncorrected_energy_eV": [0.0, 0.0, -0.01, 0.01, 0.52, -0.02, -0.15], "lengths_angstrom": {"O111–H231": [2.5, 2.46, 2.42, 2.17, 1.3, 0.99, 0.99], "Al128–O204": [1.95, 2.06, 2.45, 2.8, 2.84, 2.84, 2.81], "Al133–O196": [2.09, 2.75, 2.95, 3.03, 3.04, 3.02, 2.99], "Al133–O230": [2.92, 2.28, 2.09, 2.04, 2.05, 2.07, 2.09], "Al139–O167": [2.1, 2.1, 2.13, 2.11, 2.07, 2.14, 2.47], "Al139–O204": [2.55, 2.36, 2.11, 2.0, 2.0, 2.0, 1.97], "Al149–O186": [2.8, 2.77, 2.76, 2.63, 2.37, 2.17, 2.01], "Al150–O196": [2.44, 2.19, 2.11, 2.08, 2.07, 2.06, 2.05], "Al155–O221": [2.11, 2.2, 2.38, 2.54, 2.66, 2.78, 2.78], "O186–H231": [0.97, 0.97, 0.97, 0.98, 1.25, 1.98, 2.45]}}}, "hydrogen's_vibrations_in_r²SCAN": {"moving_atoms_with_all_others_held": ["H231"], "harmonic_modes_per_cm": {"start": [598, 1055, 3525], "top": ["1121i", 1409, 1510], "end": [854, 973, 3287]}, "zero_point_energy_to_add_eV": {"barrier": {"H": -0.14, "D": -0.099}, "reverse_barrier": {"H": -0.136, "D": -0.096}, "reaction_energy": {"H": -0.004, "D": -0.003}}}, "rates": {"about": "Estimates as (kT/h) exp(−barrier/kT), with any zero-point term above, and with no entropy or tunnelling. They are for atoms that already lie as at that end, so the supply of a reactant isn't in them. A barrier under 0.15 eV has none, nor has a path with no top between its ends, or an end that is held or that lies over a dip. The isotope ratio is from the harmonic partition functions of the modes above. An error of 0.1 eV is a factor of 18 at 125 °C, and of 6 at 400 °C.", "forward at 125 °C": {"log10_per_second": {"HSE06": 6.7, "HISS": 5.5, "r²SCAN": 8.2}, "spread_in_decades": 2.7, "rate_over_that_with_D_for_every_moving_H": 3.8}, "forward at 400 °C": {"log10_per_second": {"HSE06": 9.5, "HISS": 8.7, "r²SCAN": 10.4}, "spread_in_decades": 1.7, "rate_over_that_with_D_for_every_moving_H": 2.4}, "reverse at 125 °C": {"log10_per_second": {"HSE06": 6.3, "HISS": 5.7, "r²SCAN": 6.3}, "spread_in_decades": 0.6, "rate_over_that_with_D_for_every_moving_H": 3.5}, "reverse at 400 °C": {"log10_per_second": {"HSE06": 9.2, "HISS": 8.8, "r²SCAN": 9.2}, "spread_in_decades": 0.4, "rate_over_that_with_D_for_every_moving_H": 2.3}}, "electrons_in_HSE06": {"gap of bixbyite In₂O₃, eV": 2.6, "start": {"iao_charges": {"H231": 0.39, "O111": -0.9, "O186": -0.74}}, "top": {"iao_charges": {"H231": 0.38, "O111": -0.8, "O186": -0.82}}, "end": {"iao_charges": {"H231": 0.41, "O111": -0.74, "O186": -0.88}}}, "ends_in_HSE06": {"start": [{"atom": "H231", "bonds_angstrom": {"O186": 0.968}}, {"atom": "O111", "bonds_angstrom": {"Al124": 1.727, "Al123": 1.818, "Al154": 1.834}, "bond_angles_degrees": [94.8, 122.0, 143.1]}, {"atom": "O186", "bonds_angstrom": {"H231": 0.968, "Al162": 1.845, "Al155": 1.968}, "bond_angles_degrees": [104.1, 104.1, 141.9]}], "end": [{"atom": "H231", "bonds_angstrom": {"O111": 0.984}}, {"atom": "O111", "bonds_angstrom": {"H231": 0.984, "Al124": 1.768, "Al123": 1.954, "Al154": 2.114}, "bond_angles_degrees": [86.2, 88.7, 89.6, 115.6, 121.6, 147.1]}, {"atom": "O186", "bonds_angstrom": {"Al155": 1.784, "Al162": 1.812, "Al149": 2.03}, "bond_angles_degrees": [111.8, 116.5, 125.1]}]}, "near_atoms_in_HSE06_angstrom": {"start": {"H231": [0.78, 0.09, -0.36], "O186": [1.16, -0.5, -1.03], "O111": [-1.51, 0.72, 0.44], "Al155": [-0.32, -0.8, -2.29], "Al124": [-1.17, 1.64, -0.98], "O167": [-0.98, -1.88, 1.27], "O214": [0.07, 2.46, -0.03], "Al123": [-2.33, -0.9, 0.36], "O228": [-1.69, -1.26, -1.3], "Al154": [-0.88, 1.99, 1.6], "O166": [-0.47, 1.02, -2.46], "Al149": [0.64, -2.55, 0.94], "O185": [-0.24, 0.82, 2.77], "Al162": [2.97, -0.15, -0.96], "O218": [2.85, 1.52, -0.23], "Al144": [1.66, 2.84, -0.73], "O187": [1.94, -3.04, -0.09], "O165": [0.24, -2.34, -2.97], "O207": [-3.18, -0.51, 2.13], "O209": [-2.62, 2.6, -1.19], "In7": [-1.45, -0.84, 3.41], "O189": [-3.97, 0.04, -0.21], "Al139": [-1.84, -3.77, 1.0], "Al128": [-2.45, -2.43, -2.52], "O204": [-1.63, -3.9, -1.55], "O221": [-1.8, -1.14, -3.74], "Al150": [-0.37, -4.32, -2.75], "Al133": [-0.74, -2.38, -4.8], "O230": [2.14, -1.96, -4.79], "O196": [-2.27, -3.57, -4.02]}, "top, those over 0.1 Å from the start": {"H231": [0.0, 0.0, 0.0], "O186": [0.93, -0.54, -0.65], "O111": [-1.15, 0.46, 0.29], "Al155": [-0.2, -0.83, -2.07], "O167": [-0.98, -1.98, 1.14], "O214": [-0.04, 2.55, -0.04], "Al123": [-2.33, -1.06, 0.27], "O228": [-1.78, -1.34, -1.48], "Al162": [2.74, -0.16, -0.83], "O218": [2.75, 1.52, -0.17], "O165": [0.33, -2.18, -3.0], "O209": [-2.64, 2.48, -1.12], "Al139": [-1.72, -3.87, 0.84], "Al128": [-2.6, -2.28, -2.79], "O204": [-1.33, -4.16, -1.11], "O221": [-1.87, -1.31, -4.06], "Al150": [-0.53, -4.4, -2.69], "Al133": [-0.27, -2.14, -4.91], "O230": [1.78, -2.1, -5.0], "O196": [-2.34, -3.87, -3.55]}, "end, those over 0.1 Å from the start": {"H231": [-0.7, 0.13, 0.8], "O186": [1.08, -0.82, -0.65], "O111": [-1.47, 0.6, 0.42], "Al155": [-0.11, -0.9, -1.97], "O167": [-0.89, -1.62, 1.27], "O214": [-0.04, 2.49, -0.03], "Al123": [-2.42, -1.1, 0.31], "O228": [-1.74, -1.36, -1.4], "Al154": [-0.89, 2.24, 1.63], "O166": [-0.36, 0.86, -2.41], "Al149": [0.74, -2.24, 0.76], "O185": [-0.25, 0.95, 2.65], "Al162": [2.8, -0.26, -0.83], "O218": [2.75, 1.45, -0.17], "O187": [2.01, -3.18, 0.0], "O209": [-2.64, 2.41, -1.19], "O189": [-3.96, -0.06, -0.22], "Al139": [-1.73, -4.01, 0.78], "Al128": [-2.54, -2.32, -2.74], "O204": [-1.35, -4.22, -1.14], "O221": [-1.89, -1.36, -4.04], "Al150": [-0.51, -4.43, -2.7], "Al133": [-0.28, -2.19, -4.89], "O230": [1.81, -2.12, -4.95], "O196": [-2.3, -3.91, -3.55]}}, "run_times": ["r²SCAN relaxation in our DFT code (230 atoms): 73 s on 16 vCPUs (AMD EPYC).", "r²SCAN single point with a search for lower states in our DFT code, 4 runs (230 to 231 atoms): 98 to 109 s each on 16 vCPUs (AMD EPYC).", "sketches of the reaction's routes from a model of springs: 7 s on 2 vCPUs (AMD EPYC).", "searches for saddles and their ends with a learned potential, and not DFT (231 atoms): 16 s on one shared H100.", "r²SCAN single point in our DFT code, 3 runs (231 atoms): 40 to 51 s each on 16 vCPUs (Intel Xeon).", "r²SCAN relaxation of a reaction's end in our DFT code, 4 runs (231 atoms): 74 to 185 s each on 16 vCPUs (AMD EPYC, Intel Xeon).", "r²SCAN elastic band in our DFT code (231 atoms): 820 s on 16 vCPUs (Intel Xeon).", "HSE06 relaxation in our DFT code (230 atoms): 186 s on 16 vCPUs (AMD EPYC).", "HSE06 single point with a search for lower states in our DFT code (230 atoms): 371 s on 32 vCPUs (AMD EPYC).", "HSE06 relaxation of a reaction's end in our DFT code, 2 runs (231 atoms): 13 to 14 s each on one H200.", "HSE06 elastic band in our DFT code (231 atoms): 67 s on one H200.", "HSE06 single point with a search for lower states in our DFT code, 3 runs (231 atoms): 28 to 30 s each on one H200.", "HISS single point with a search for lower states in our DFT code, 3 runs (231 atoms): 55 to 83 s each on one H200.", "HISS single point with a search for lower states in our DFT code (230 atoms): 462 s on 32 vCPUs (AMD EPYC).", "r²SCAN displacements of hydrogen in our DFT code, 3 runs (231 atoms): 186 to 423 s each on 16 vCPUs (AMD EPYC, Intel Xeon)."]}